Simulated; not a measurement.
{"formula": "LiLaTiO4", "space_group": "P4/nmm", "property": "lattice thermal conductivity", "of": {"temperature_K": 300}, "method": {"name": "the phonons' Boltzmann equation with three-phonon, four-phonon and isotope scattering, and wave-like tunnelling between branches, on forces from r²SCAN", "program": "The DFT code, phono3py 4.13 and FourPhonon 1.3, with our own scripts for the force constants", "known_error": "In our test of r²SCAN near 300 K on 44 crystals that are bonded in three dimensions, it lay typically 13% above single crystals' measured values and 50% above polycrystals', and one in ten was off by a factor of 2."}, "notes": ["The conductivity is a mean over directions, for the perfect lattice as it is at 0 K, whether or not that survives to this temperature.", "The force constants were fitted to the forces in 72 randomly displaced supercells, with Born charges found by perturbation theory with r²SCAN.", "The strongest bonds set the cubic forces' share, which says little of a loosely held atom.", "The carriers' medians are weighted by the heat that each mode carries, and that of the free path needn't be the product of the other two. These medians follow whichever modes still carry the heat, so more scattering can raise them.", "Branches are counted from the lowest at each wavevector.", "The phonons' mesh has 507 wavevectors, and a listed mode's share of the heat is that of all its equivalent wavevectors together. The modes nearest Γ also stand for the longer waves that the mesh misses, so their shares, and those of the lowest frequencies, depend on the mesh.", "Tunnelling between branches is in the conductivity, and is left out of the shares of the heat and of the medians.", "An element's sites are numbered in the order in which the structure lists them.", "Wavevectors q are in the reciprocal axes of the conventional cell.", "The remaining notes are on the crystal's structure and ground state.", "The gap in r²SCAN is typically 20 to 30% too narrow, by our tests."], "values": {"conductivity_W_per_m_K": 6.3, "conductivity_by_axis_W_per_m_K": {"a": 7.1, "b": 7.1, "c": 4.7}, "isotopically_pure_conductivity_W_per_m_K": 6.4, "conductivity_in_100_nm_grains_W_per_m_K": 4.8, "conductivity_by_axis_within_one_100_nm_grain_W_per_m_K": {"a": 5.5, "b": 5.5, "c": 3.4}, "frequency_below_which_heat_is_carried_in_100_nm_grains_cm-1": {"50%": 140, "90%": 382}, "percent_of_heat_by_the_lowest_three_branches_in_100_nm_grains": 38, "lattice_thermal_diffusivity_mm2_per_s": 2.4, "isochoric_heat_capacity_MJ_per_m3_K": 2.62, "heat_carriers": {"median_free_path_nm": 10, "median_speed_km_per_s": 3.2, "median_lifetime_ps": 4.0, "percent_of_heat_capacity_that_carries_half_the_heat": 2.0}, "frequency_below_which_heat_is_carried_cm-1": {"50%": 82, "90%": 345}, "percent_of_heat_by_frequency_cm-1": {"0 to 50": 37, "50 to 100": 18, "100 to 150": 9, "150 to 200": 7, "200 to 250": 7, "250 to 300": 6, "300 to 350": 6, "350 to 400": 3, "400 to 450": 3, "over 450": 3}, "percent_of_heat_by_branch": {"1": 21, "2": 20, "3": 12, "4": 3, "5": 5, "6": 2, "7 to 42": 37}, "modes_that_carry_the_most_heat": [{"branch": 1, "at": "q = (1/13, 0, 0)", "equivalent_wavevectors": 4, "frequency_cm-1": 27, "speed_km_per_s": 4.0, "lifetime_ps": 67, "percent_of_heat": 5.6}, {"branch": 3, "at": "q = (1/13, 0, 0)", "equivalent_wavevectors": 4, "frequency_cm-1": 46, "speed_km_per_s": 6.2, "lifetime_ps": 20, "percent_of_heat": 4.2}, {"branch": 2, "at": "q = (1/13, 0, 0)", "equivalent_wavevectors": 4, "frequency_cm-1": 28, "speed_km_per_s": 3.9, "lifetime_ps": 49, "percent_of_heat": 4.1}, {"branch": 2, "at": "q = (1/13, 0, 1/3)", "equivalent_wavevectors": 8, "frequency_cm-1": 43, "speed_km_per_s": 3.3, "lifetime_ps": 25, "percent_of_heat": 3.2}, {"branch": 2, "at": "q = (1/13, 1/13, 0)", "equivalent_wavevectors": 4, "frequency_cm-1": 38, "speed_km_per_s": 4.0, "lifetime_ps": 33, "percent_of_heat": 2.5}, {"branch": 1, "at": "q = (0, 0, 1/3)", "equivalent_wavevectors": 2, "frequency_cm-1": 34, "speed_km_per_s": 3.2, "lifetime_ps": 57, "percent_of_heat": 2.5}, {"branch": 2, "at": "q = (0, 0, 1/3)", "equivalent_wavevectors": 2, "frequency_cm-1": 34, "speed_km_per_s": 3.2, "lifetime_ps": 57, "percent_of_heat": 2.5}, {"branch": 1, "at": "q = (2/13, 1/13, 1/3)", "equivalent_wavevectors": 16, "frequency_cm-1": 49, "speed_km_per_s": 3.5, "lifetime_ps": 11, "percent_of_heat": 2.3}], "heat_capacity_weighted_anharmonic_linewidth_percent_of_frequency": 2.6, "cubic_forces_at_classical_thermal_displacements_percent_of_harmonic": 14, "four_phonon_percent_of_heat_carrying_phonons_scattering": 9, "tunnelling_percent_of_conductivity": 12}, "structure": {"origin_choice": 2, "cell": {"a": 3.746, "c": 12.233}, "sites": [["Li", "2a", 0.75, 0.25, 0], ["La", "2c", 0.25, 0.25, 0.3816], ["Ti", "2c", 0.25, 0.25, 0.7965], ["O", "2c", 0.25, 0.25, 0.5768], ["O", "2c", 0.25, 0.25, 0.9416], ["O", "4f", 0.75, 0.25, 0.2428]], "relaxed_in": "r²SCAN", "starting_structure": "a measured one from the Crystallography Open Database"}, "ground_state": {"method": "r²SCAN", "program": "dft", "energy_above_hull_meV_per_atom": 23, "magnetic_order": "none"}, "notes_on_the_results": {"notes": ["The conductivity would be 10% higher without four-phonon scattering, and 1% lower in the relaxation-time approximation.", "Our own correction for the longest sound waves, which phono3py's mesh samples poorly, gives 11% of the conductivity.", "The grains' walls are taken to scatter every phonon. The conductivity in grains includes 0.74 W/(m K) of tunnelling, which was calculated again with the walls' scattering added to the modes' widths. The values by axis within one grain include tunnelling.", "Tunnelling isn't calculated again for the mean values without four-phonon scattering and with one isotope of each element, but is held at 0.74 W/(m K).", "By the fitted force constants, the lowest optical mode at Γ is 77 cm⁻¹, moving the atoms mostly perpendicular to c, with 78% of its kinetic energy on La, 11% on Ti and 11% on O (11% on O3); and the lowest mode of the waves that double the cell, at Z, is 44 cm⁻¹, moving the atoms mostly perpendicular to c, with 70% of its kinetic energy on La, 18% on O (12% on O3) and 12% on Ti. A mode can be low because its atoms are heavy, so these shares needn't show which atom is held most loosely.", "A separate calculation of its harmonic spectrum, by frozen waves, found no imaginary mode at its own wavevectors."]}, "run_times": {"this_property": ["Drawing of randomly displaced supercells: 1 s on 4 vCPUs (Intel Xeon).", "r²SCAN single point, 68 runs: from 9 s (42 atoms, 6 k-points) to 34 s (70 atoms, 4 k-points) on 4 vCPUs, summing to 23 min.", "r²SCAN single point, 8 runs: from 9 s (42 atoms, 16 k-points) to 13 s (70 atoms, 2×2×2 k-mesh) on 16 vCPUs, summing to 80 s.", "r²SCAN DFPT permittivity and Born charges with their ground state (14 atoms, 100 k-points, further k-points of its own for the field's response): 11 s on 16 vCPUs (AMD EPYC).", "phono3py and FourPhonon, phonon Boltzmann transport with three-phonon scattering and randomly sampled four-phonon processes, after a fit of force constants to given forces (14 atoms, 507 three-phonon q-points): 2.7 min on 16 vCPUs (AMD EPYC).", "Together these used 2.6 vCPU-hours."]}}